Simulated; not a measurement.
{"formula": "Sr3(PO4)2", "space_group": "R-3m", "property": "relaxed structure and ground state", "method": {"name": "BLYP", "program": "dft", "in_general": "The crystal is relaxed with density functional theory in a plane-wave PAW code, using BLYP, a GGA functional, with spin. DFT starts from a learned potential's guess (PET-MAD or PET-OMat) where that lies near the starting structure, and from the starting structure too where the guess goes far. A few collinear magnetic orders are tried wherever a moment survives, and the relaxation keeps the starting symmetry unless such an order lowers it. All this is at 0 K, for perfectly ordered crystals, without zero-point energy, spin–orbit coupling, a Hubbard U or long-range dispersion forces."}, "structure": {"cell": {"a": 5.526, "c": 20.169}, "sites": [["Sr", "3a", 0, 0, 0], ["Sr", "6c", 0, 0, 0.208], ["P", "6c", 0, 0, 0.4061], ["O", "6c", 0, 0, 0.3294], ["O", "18h", 0.1544, 0.8456, 0.5678]], "relaxed_in": "BLYP", "starting_structure": "a measured one from the Crystallography Open Database", "before_relaxation": {"space_group": "R-3m", "cell": {"a": 5.388, "c": 19.786}, "sites": [["Sr", "3a", 0, 0, 0], ["Sr", "6c", 0, 0, 0.2067], ["P", "6c", 0, 0, 0.4065], ["O", "6c", 0, 0, 0.3284], ["O", "18h", 0.1562, 0.8438, 0.5669]]}}, "values": {"volume_Å3_per_atom": 13.68, "density_g_per_cm3": 4.23, "formation_energy_eV_per_atom": -2.927, "band_gap_eV": 5.35, "least_direct_gap_eV": 5.54, "magnetic_order": "none"}, "measured": ["Measured at 300 K: a = 5.388 Å and c = 19.786 Å (Ji et al., The Journal of Physical Chemistry C, 2015; COD 1529463). The relaxed volume is 7.2% larger. In the measured cell, the relaxed fractional coordinates put every atom within 0.03 Å of its measured place."], "notes_on_the_results": {"notes": ["Relaxed Sr₃(PO₄)₂: space group R-3m, 13 atoms in the primitive cell, 13.68 Å³ per atom, 4.23 g/cm³", "Neighbours: Sr1 has 12 O (6 at 2.63 and 6 at 3.19 Å). Sr2 has 10 O (1 at 2.45, 3 at 2.79 and 6 at 2.82 Å). P has 4 O (1 at 1.55 and 3 at 1.57 Å). O1 has 1 P at 1.55 Å and 4 Sr (1 at 2.45 and 3 at 3.19 Å). O2 has 1 P at 1.57 Å and 4 Sr (1 at 2.63, 1 at 2.79 and 2 at 2.82 Å). The shortest Sr–P distance is 3.36 Å and Sr–Sr 3.60 Å.", "Formation energy: −2.927 eV per atom, from fcc Sr (space group Fm-3m), black P (space group Cmce; measured enthalpies usually start from red P or else from white P, which lies higher) and O₂ molecules.", "Magnetism: no moments survive from a start with parallel spins.", "Band gap (BLYP): 5.35 eV, indirect, from the zone-boundary point k = (0, 0, 1.5) to Γ. The least direct gap is 5.54 eV, at Γ. Here k is in the reciprocal axes of the conventional cell."]}, "run_times": {"this_calculation": ["BLYP single point, 2 runs (13 atoms): 5 s (245 k-points) and 6 s (108 k-points, spin-polarised) on 4 vCPUs (AMD EPYC).", "BLYP relaxation (13 atoms, 108 k-points, 7 steps): 9 s on 4 vCPUs (AMD EPYC).", "BLYP single point with band energies, 2 runs (13 atoms, 4×4×4 k-mesh): 4 s (bands at 17 k-points) and 9 s (bands at 51 k-points) on 4 vCPUs (AMD EPYC).", "Together these used 2.2 vCPU-minutes."]}}